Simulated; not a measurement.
{"step": "CH2N* → HCN* + H*", "face": "NiSi₂(111)", "about": "Part of a network of reactions for the thermal atomic layer deposition of NiSi2 on itself. The slab was cut from the crystal at rev-vdW-DF2's lattice (a = 5.437 Å), and is 10.9 Å thick, with its lowest 50% of atoms held and Si outermost. In rev-vdW-DF2 it had the lowest surface energy of 18 endings of 9 low-index faces that aren't polar, each in its smallest cell, at chemical potentials midway between those of the film's equilibria with its two neighbouring solids. In rev-vdW-DF2's tests of this slab with Cl, CO and an adatom, a finer k-mesh than the energies' moved an energy of adsorption by up to 0.02 eV (2.5%), a wider cell (where the site was the same) by 0.009 eV (1.1%), and more held layers by 0.01 eV (1.2%), where the percentages are of those energies' mean size.", "method": "Plane-wave PAW DFT in our DFT code. rev-vdW-DF2 made the structures and vibrations, from starts that learned potentials proposed, and r²SCAN+rVV10, optB88-vdW and RPBE are single points on those structures. optB88-vdW is close kin to rev-vdW-DF2, so their agreement shows little, and RPBE has no dispersion, so it binds large fragments too weakly. A star marks what is adsorbed. Each fragment is alone in its cell on a clean face, where a film that grows is crowded and rough. Energies are electronic, with no zero-point energy unless they say so. The slab is Ni36Si72, with its lowest 54 atoms held, in a cell of 1.15 nm² by 27.5 Å, with a dipole correction. Its k-mesh is 2×2 shifted for structures and 3×3 shifted for energies, which are extrapolated from a Gaussian smearing of 0.2 eV. Each energy had a search for lower electronic states. rev-vdW-DF2's also tested for a magnet, and the other methods have spin only where it found one. Wavenumbers are with the slab held still, so by the reduced mass the stretch of a bond to one of its atoms is too low, by up to about half where that atom is much the lighter. Reactants and products are each at their lowest found, and apart, from runs that aren't among those timed here. Atoms count as bonded within 1.22 times the sum of their covalent radii plus 0.1 Å, and hollows of different stacking aren't told apart.", "search": "The learned potential PET-MAD began 18 scans and 40 guesses with the bonds half made, and refined the lowest, which it also tried at 24 other places. Another learned potential climbed from 32 copies of the lowest tops. DFT tried 4 of the lowest paths, and a lower one may exist. Moves between sites and conformers are taken to be faster than the step. One calculator jumped between all these structures, which is the likely cause of any warning on its trajectory's energy.", "known_errors": ["Against 15 barriers of small molecules on Ru, Rh, Ir and NiAl, derived from measurements (three are those of functionals that match molecular beams, one of them RPBE), the mean absolute error was 0.41 eV (46% of the mean size) in rev-vdW-DF2, 0.50 (55%) in r²SCAN+rVV10, 0.35 (39%) in optB88-vdW and 0.16 (18%) in RPBE. On average rev-vdW-DF2 put the 7 from the gas 0.56 eV (77%) too low, the 5 splittings on the surface 0.29 eV (31%) too low and the 3 recombinations 0.28 eV (22%) too high. In rev-vdW-DF2, 29 differences between them of over 0.2 eV (0.87 on average) were 58% off, and 86% had the right sign. So rev-vdW-DF2 missed our pass mark (0.2 eV and 25%, with differences under 50% off and 85% right in sign). RPBE met it. Trends between faces are barely tested. No measured case had a halogen, a precursor or a large ligand, or was on Mo or a silicide.", "A random 162 steps were searched again on PET-MAD alone, about three times as hard and from another seed. In rev-vdW-DF2 its top was over 0.1 eV lower (about 14% of a typical barrier) in 24, and that much higher in 11. Only 10 of the lower ones were converged saddles that lead to the products, and those were at most 0.5 eV lower.", "As a test of the program alone, VASP made r²SCAN+rVV10 single points on the same structures for 1099 steps of smaller fragments without spin. Its barriers differed from our DFT code's by a mean 0.004 eV (0.6% of their mean size), and by at most 0.03."], "outcome": "The top is a saddle that was converged on DFT's forces, with a negative curvature along its mode. DFT relaxations from its two sides gave the structures before and after it. Those could stop at 0.05 eV/Å, so either may be a shelf and no true minimum.", "top_above_the_reactants_eV": {"rev-vdW-DF2": 1.25, "r²SCAN+rVV10": 1.3, "optB88-vdW": 1.26, "RPBE": 1.34, "range": "0.09 eV, 7% of their mean size (0.05 eV without RPBE)"}, "reaction_energy_eV": {"rev-vdW-DF2": 0.51, "r²SCAN+rVV10": 0.54, "optB88-vdW": 0.48, "RPBE": 0.6, "range": "0.12 eV, 23% of their mean size (0.06 eV without RPBE)", "signs": "agree"}, "rates": {"about": "By transition-state theory, at kT/h over the highest in free energy of the top and the two sides, with no tunnelling, diffusion or count of equivalent paths. Where two fragments meet, a constant is per site, and is to be multiplied by both coverages. The adsorbate's atoms vibrate harmonically on a rigid slab, with imaginary modes and those under 50 cm⁻¹ raised to that, which understates the entropy of what is loosely bound.", "°C": [200, 300, 400], "forward": {"rev-vdW-DF2_zero_point_change_to_the_top_eV": -0.18, "rev-vdW-DF2_prefactor_over_the_top_at_300_°C_per_s": "6.1e+12", "log10_rate_constant_per_s": {"rev-vdW-DF2": [1.3, 3.4, 4.8], "r²SCAN+rVV10": [0.7, 2.9, 4.4], "optB88-vdW": [1.2, 3.3, 4.8], "RPBE": [0.3, 2.6, 4.2], "range": [1.0, 0.8, 0.6], "range_without_RPBE": [0.6, 0.5, 0.4]}}, "backward": {"rev-vdW-DF2_zero_point_change_to_the_top_eV": -0.08, "rev-vdW-DF2_prefactor_over_the_top_at_300_°C_per_s": "4.9e+13", "log10_rate_constant_per_s": {"rev-vdW-DF2": [6.5, 7.9, 8.8], "r²SCAN+rVV10": [6.3, 7.6, 8.6], "optB88-vdW": [6.2, 7.6, 8.6], "RPBE": [6.5, 7.9, 8.8], "range": [0.3, 0.3, 0.2], "range_without_RPBE": [0.3, 0.3, 0.2]}}}, "in_rev-vdW-DF2": {"apart": {"CH2N*": "N to 1 Si", "HCN*": "C to 1 Si; N to 1 Si", "H*": "H to 1 Si"}, "along_the_path": {"before": {"eV_against_the_top_on_the_structures_mesh": -1.23, "parting_C1–H2_Å": 1.11, "bonded": "N to 1 Si"}, "top": {"eV_against_the_top_on_the_structures_mesh": 0.0, "parting_C1–H2_Å": 2.07, "bonded": "H to 1 Si; N to 1 Si"}, "after": {"eV_against_the_top_on_the_structures_mesh": -0.04, "parting_C1–H2_Å": 2.69, "bonded": "H to 1 Si; N to 1 Si"}}, "at_the_top": {"bonds_to_the_slab_Å": {"H2–Si(s)": [1.55], "N4–Si(s)": [1.86]}, "own_bonds_Å": {"C1–H3": 1.08, "C1–N4": 1.18}, "bader_charge_e": -0.9, "bader_charges_e": {"C1": 0.88, "H2": -0.56, "H3": 0.22, "N4": -1.45}, "work_function_eV": {"clean": 4.74, "with_it": 4.04}, "largest_move_of_a_slab_atom_Å": 0.13, "wavenumbers_cm-1": "299i 78 162 236 261 386 528 615 671 1697 1919 3257", "structure_Å": "C1 0.00 0.00 2.41; H2 1.40 1.24 1.53; H3 -0.18 0.70 3.21; N4 -0.21 -0.94 1.73; Si(s) 1.59 1.54 0.02; Si(s) -0.29 -1.67 0.01"}}, "run_times": ["a search for a fragment's poses with the learned potential PET-MAD (112 atoms): 321 s on 16 vCPUs (AMD EPYC).", "a search for a step's saddles with the learned potential PET-MAD (112 atoms): 1,379 s on 16 vCPUs (AMD EPYC).", "rev-vdW-DF2 search for a saddle and its ends in our DFT code, with the learned potential PET-MAD choosing the steps, 2 runs (112 atoms): 570 to 4,209 s each on 16 vCPUs (Intel Xeon).", "rev-vdW-DF2 relaxation of a slab in our DFT code (108 atoms): 33 s on 16 vCPUs (AMD EPYC).", "rev-vdW-DF2 single point on a slab in our DFT code, with a search for lower electronic states, 3 runs (108 to 112 atoms): 26 to 434 s each on 16 vCPUs (AMD EPYC, Intel Xeon).", "r²SCAN+rVV10 single point on a slab in our DFT code, with a search for lower electronic states, 2 runs (108 to 112 atoms): 128 to 454 s each on 16 vCPUs (AMD EPYC, Intel Xeon).", "optB88-vdW single point on a slab in our DFT code, with a search for lower electronic states, 2 runs (108 to 112 atoms): 47 to 54 s each on 16 vCPUs (AMD EPYC).", "RPBE single point on a slab in our DFT code, with a search for lower electronic states, 2 runs (108 to 112 atoms): 45 to 59 s each on 16 vCPUs (AMD EPYC).", "searches for saddles and their ends with a learned potential, and not DFT (112 atoms): 25 s on one shared H100.", "rev-vdW-DF2 force constants of an adsorbate by finite differences in our DFT code (112 atoms): 353 s on 16 vCPUs (AMD EPYC)."]}